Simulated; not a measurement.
{"title": "Infrared bands before and after a step. First ligand exchange, on hydroxylated MgO(111), with 13.1 bridging OH per nm²: MoO₂Cl₂ binds at O–H and loses Cl as HCl", "sort": "first ligand exchange", "process": "Steps of this sort occur in a precursor's half-cycle of atomic layer deposition. These molecules and this surface are one of many combinations that were calculated for comparison, and need not be a working process.", "equation": "O–H* + MoO₂Cl₂ → O–MoO₂Cl* + HCl", "notation": "A star marks what is bound to the surface.", "surface": "hydroxylated MgO(111), with 13.1 bridging OH per nm²", "molecules": ["MoO₂Cl₂, dichlorodioxomolybdenum", "HCl, hydrogen chloride"], "series": [{"series": "on several surfaces: MoO₂Cl₂ binds at X–H and loses Cl as HCl", "what_changes": "the surface", "here": "hydroxylated MgO(111), with 13.1 bridging OH per nm²"}], "method": {"structures": "The slab was cut from the bulk crystal, with 3 layers of Mg, of which the lowest is held. Both its outer planes are of OH. The cell has r²SCAN+rVV10's own lattice constants. A learned potential (or in a few steps a rule) proposed the step's product, and r²SCAN+rVV10 in our DFT code relaxed it and the surface before the step. Lower forms may exist. The periodic cell is 10.28 by 10.28 Å at 120°, with about 10 Å of vacuum along z. For this record each method relaxed all but the 36 held atoms again, in that same cell, by our quasi-Newton optimiser on VASP's forces, to 0.015 eV/Å unless a doubt says otherwise.", "dft": "Plane-wave PAW DFT in VASP 6.6.1, with a cutoff of 520 eV, the Γ point alone, Gaussian smearing of 0.01 eV, a dipole correction, and no spin unless a note says so. A value is r²SCAN+rVV10's unless it names another method.", "vibrations": "Each method's force constants are from central differences of its forces, at ±0.03 Å, or ±0.015 Å for an H on C, N, O, F or another H. Only the atoms whose positions are listed move: the added and the reacting groups, some other groups whose bond to H the step stretches, shortens or turns, and some of the atoms that hold them. The others are held in place, and atoms that a translation of the slab relates share their constants.", "bands": "A band gathers nearby modes with one assignment, and gives their summed intensity and their mean wavenumber, weighted by the intensities of r²SCAN+rVV10's modes. Another method's modes, and those with every moving H replaced by D, are matched by overlap, and left out where that is poor. Modes under 300 cm⁻¹ aren't given, nor the slab's own, nor most that are dark because like groups move out of phase. A band's coupling is the kinetic energy that the held neighbours would have as free masses, as a share of its own. It's stated from 4%, where the band is less sure, and the band is left out from 8%, or from 30% for a ligand's own motion. Some that are given still lie among the slab's own phonons, and would mix with them.", "assignments": "Our code makes the assignments, by each bond's share of the potential energy and the bends' kinetic energies. Shares are rough for bends, and for bonds in a ring or a bridge, so a name with a share under half is unsure too. “On” lists a group's bonded neighbours, and a dash says nothing of a bond's order. Symmetric and antisymmetric compare a bridge's bonds to like atoms, and otherwise the like bonds of the atom that is named first. A skeletal bend changes the directions of the named atom's bonds to heavy atoms. Its share is scaled down above 1100 cm⁻¹, where such motion is mostly recoil. A group is called hydrogen-bonded if its H points towards a C, N, O or F within 2.2 Å, and weakly so within 2.6 Å. Those limits are 2.3 and 2.9 Å for a heavier chalcogen or halogen, and 1.8 and 2.05 Å for a hydride. A force constant is the Cartesian one between the bond's two atoms, along the bond, and not a valence one.", "intensities": "An intensity is the usual double-harmonic one, per mole of cells, for only the named directions of the field. The normal one is from the slope of the whole cell's dipole, so it includes the slab's screening, and is that for a field in the vacuum. That slope is found from the forces in fields of ±0.1 V/Å in PBEsol, and otherwise from the displacements. The in-plane one sums both directions, from PBEsol's Born charges by perturbation theory, with no dipole correction. These are rough on so few k-points, and what their sum misses zero by is taken off the slab's own heavy atoms.", "anharmonicity": "“With anharmonicity” is an estimate for stretches of H, which takes each bond as a Morse oscillator whose exponent is from DFT's forces at ±0.06 Å, with one exponent for all of a carbon's H. It's rough for hydrogen-bonded groups."}, "known_errors": ["Against 27 measured bands of groups on oxides and nitrides, mostly as powders or films, r²SCAN+rVV10's wavenumbers (with anharmonicity for stretches of H, and otherwise harmonic) are a median 1.5% off, or 27 cm⁻¹, with 11 too high. 25 are within 6%, and the worst is 9% off. Of 24 differences of 20 cm⁻¹ or more between like bands, 19 have the right sign, and their median error is 60%. 2 more measured bands couldn't be matched with a calculated one. 1 hadn't finished, and couldn't turn the verdict. That missed our marks, which were a median of 2.5%, nine in ten within 6%, four signs in five, and differences to 50%.", "Intensities weren't checked on surfaces. In 21 measured bands of 8 small gases, r²SCAN+rVV10's are a median 18% off, and lie between 0.7 and 1.6 times the measured ones, which are themselves unsure by 10 to 20%.", "The former's intensities of over 10 km/mol changed by a median of under 1% (at most 87%).", "The former's intensities of over 10 km/mol changed by a median 3% (at most 25%).", "Wavenumbers are unscaled, and are for this one structure at rest, with its periodic images moving in phase. Overtones, Fermi resonances, line widths, temperature, other conformers and sites, and coupling to groups that are held are all left out."], "before_the_step": {"moving_atoms": "H₆O₆", "modes_given": "6 of 36", "bands": [{"assignment": "O–H stretch of OH on three Mg", "at": "O85 O90 O91 O92 O94 O95", "modes": 6, "harmonic_per_cm": {"r²SCAN+rVV10": 3903, "rev-vdW-DF2": 3778, "PBEsol": 3822}, "range_per_cm": [3899, 3904], "with_anharmonicity_per_cm": 3715, "harmonic_with_D_per_cm": 2842, "in_plane_intensity_km_per_mol": {"PBEsol": 0.0}, "bond_Å": {"r²SCAN+rVV10": 0.954, "rev-vdW-DF2": 0.964, "PBEsol": 0.963}, "force_constant_eV_per_Å2": 52.6}], "strongest_left_out_for_their_coupling": ["antisymmetric Mg–O stretch of OH on three Mg", "bend of OH on three Mg", "symmetric Mg–O stretch of OH on three Mg", "Mg–O stretch of OH on three Mg"], "agreement": "rev-vdW-DF2's wavenumbers lie a mean 3.2% below r²SCAN+rVV10's. PBEsol's wavenumbers lie a mean 2.1% below r²SCAN+rVV10's.", "positions_Å": "O85 -1.71 5.93 12.68; O90 -6.85 2.96 12.68; O91 -6.85 5.93 12.68; O92 -6.85 8.90 12.68; O94 -4.28 4.45 12.68; O95 -4.28 7.41 12.68; H97 -1.72 5.93 13.64; H102 -6.86 2.96 13.64; H103 -6.85 5.93 13.64; H104 -6.85 8.89 13.64; H106 -4.29 4.44 13.64; H107 -4.29 7.41 13.64"}, "after_the_step": {"moving_atoms": "Mg₆MoH₅O₈Cl", "modes_given": "18 of 63", "bands": [{"assignment": "O–H stretch of weakly hydrogen-bonded OH on three Mg", "at": "O92", "modes": 1, "harmonic_per_cm": {"r²SCAN+rVV10": 3784, "rev-vdW-DF2": 3652, "PBEsol": 3630}, "with_anharmonicity_per_cm": 3586, "harmonic_with_D_per_cm": 2756, "bond_Å": {"r²SCAN+rVV10": 0.961, "rev-vdW-DF2": 0.971, "PBEsol": 0.974}, "force_constant_eV_per_Å2": 49.3, "hydrogen_bond": "2.41 Å from H to Cl"}, {"assignment": "O–H stretch of hydrogen-bonded OH on three Mg", "at": "O85 O90", "modes": 2, "harmonic_per_cm": {"r²SCAN+rVV10": 3765, "rev-vdW-DF2": 3629, "PBEsol": 3608}, "with_anharmonicity_per_cm": 3566, "harmonic_with_D_per_cm": 2742, "bond_Å": {"r²SCAN+rVV10": 0.962, "rev-vdW-DF2": 0.973, "PBEsol": 0.975}, "force_constant_eV_per_Å2": 49.0, "hydrogen_bond": "2.09 Å from H to O"}, {"assignment": "O–H stretch of weakly hydrogen-bonded OH on three Mg and Mo", "at": "O91 O95", "modes": 2, "harmonic_per_cm": {"r²SCAN+rVV10": 3751, "rev-vdW-DF2": 3623, "PBEsol": 3617}, "with_anharmonicity_per_cm": 3559, "harmonic_with_D_per_cm": 2731, "bond_Å": {"r²SCAN+rVV10": 0.964, "rev-vdW-DF2": 0.974, "PBEsol": 0.976}, "force_constant_eV_per_Å2": 48.2, "hydrogen_bond": "2.51 Å from H to Cl"}, {"assignment": "symmetric Mo–O stretch of O on Mo", "at": "O110 O111", "modes": 1, "harmonic_per_cm": {"r²SCAN+rVV10": 979, "rev-vdW-DF2": 943, "PBEsol": 956}, "harmonic_with_D_per_cm": 978, "bond_Å": {"r²SCAN+rVV10": 1.703, "rev-vdW-DF2": 1.717, "PBEsol": 1.71}, "force_constant_eV_per_Å2": 44.8}, {"assignment": "antisymmetric Mo–O stretch of O on Mo", "at": "O110 O111", "modes": 1, "harmonic_per_cm": {"r²SCAN+rVV10": 951, "rev-vdW-DF2": 921, "PBEsol": 933}, "harmonic_with_D_per_cm": 946, "normal_intensity_km_per_mol": {"r²SCAN+rVV10": 0.0, "rev-vdW-DF2": 0.0, "PBEsol": 0.0}, "bond_Å": {"r²SCAN+rVV10": 1.703, "rev-vdW-DF2": 1.717, "PBEsol": 1.71}, "force_constant_eV_per_Å2": 44.8}, {"assignment": "bend of OH on three Mg and Mo", "at": "O91 O95", "modes": 1, "harmonic_per_cm": {"r²SCAN+rVV10": 857, "rev-vdW-DF2": 830, "PBEsol": 816}, "harmonic_with_D_per_cm": 612}, {"assignment": "bend of OH on three Mg and Mo", "at": "O91 O95", "modes": 1, "harmonic_per_cm": {"r²SCAN+rVV10": 816, "rev-vdW-DF2": 788, "PBEsol": 768}, "harmonic_with_D_per_cm": 594, "normal_intensity_km_per_mol": {"r²SCAN+rVV10": 0.0, "rev-vdW-DF2": 0.0, "PBEsol": 0.0}}, {"assignment": "Mo–O stretch of O on three Mg and Mo", "at": "O94", "share_percent": 40, "mixed_with": "symmetric Mg–O stretch of O on three Mg and Mo (35%); skeletal bend at Mg on six O (15%)", "modes": 1, "harmonic_per_cm": {"r²SCAN+rVV10": 761, "rev-vdW-DF2": 743, "PBEsol": 746}, "harmonic_with_D_per_cm": 767, "bond_Å": {"r²SCAN+rVV10": 1.851, "rev-vdW-DF2": 1.859, "PBEsol": 1.847}, "force_constant_eV_per_Å2": 22.1}, {"assignment": "bend of OH on three Mg", "at": "O85 O90 O92", "coupling_percent": 4, "modes": 6, "harmonic_per_cm": {"r²SCAN+rVV10": 697, "rev-vdW-DF2": 688, "PBEsol": 698}, "range_per_cm": [681, 727], "harmonic_with_D_per_cm": 534}, {"assignment": "Mg–O stretch of OH on three Mg", "at": "O85 O90 O92", "share_percent": 73, "coupling_percent": 7, "modes": 2, "harmonic_per_cm": {"r²SCAN+rVV10": 479, "rev-vdW-DF2": 470, "PBEsol": 466}, "range_per_cm": [478, 482], "normal_intensity_km_per_mol": {"r²SCAN+rVV10": 0.5, "rev-vdW-DF2": 0.9, "PBEsol": 0.4}, "bond_Å": {"r²SCAN+rVV10": 1.996, "rev-vdW-DF2": 2.002, "PBEsol": 2.001}, "force_constant_eV_per_Å2": 5.2}], "strongest_left_out_for_their_coupling": ["Mg–O stretch of OH on three Mg", "antisymmetric Mg–O stretch of OH on three Mg", "antisymmetric Mg–O stretch of O on three Mg and Mo", "symmetric Mg–O stretch of OH on three Mg and Mo", "Mg–O stretch of OH on three Mg and Mo", "antisymmetric Mg–O stretch of OH on three Mg and Mo"], "agreement": "rev-vdW-DF2's wavenumbers lie a mean 2.9% below r²SCAN+rVV10's, and it agrees on the order of 13 of 13 pairs of bands 20 to 200 cm⁻¹ apart. PBEsol's wavenumbers lie a mean 3.1% below r²SCAN+rVV10's, and it agrees on the order of 13 of 13 pairs of bands 20 to 200 cm⁻¹ apart."}, "difference_spectrum": {"about": "r²SCAN+rVV10's harmonic spectrum of the moving groups alone, after the step less before, for a field along the normal, with Gaussian lines 20 cm⁻¹ wide at half height. These are its largest peaks above 1040 cm⁻¹ that come from the bands given, each as the km/mol of one line of the same height. A band that only shifts makes a loss beside a gain, though one of the two can be too low or too weak to be listed. Gases aren't included. Nor are any groups that were held, whose intensities can change by as much or more, as an adsorbate screens or turns them.", "peaks": [{"per_cm": 3903, "mostly": "O–H stretch of OH on three Mg"}, {"per_cm": 3782, "mostly": "O–H stretch of weakly hydrogen-bonded OH on three Mg"}], "held_groups": "By PBEsol's forces in fields of ±0.1 V/Å, and with each bond as a local mode, the held bonds' stretches' summed normal intensity goes from 14 to 49 km/mol for 6 O–H."}, "run_times": ["r²SCAN+rVV10 relaxation in VASP, after a rough warm-up in PBEsol, 2 runs (108 to 111 atoms): 1,248 to 1,472 s each on 16 vCPUs (AMD EPYC).", "r²SCAN+rVV10 force constants and dipole derivatives by finite differences in VASP, after a rough warm-up in PBEsol, 5 runs (108 to 111 atoms): 4,035 to 18,676 s each on 16 vCPUs (AMD EPYC).", "rev-vdW-DF2 relaxation in VASP, after a rough warm-up in PBEsol, 2 runs (108 to 111 atoms): 423 to 952 s each on 16 vCPUs (AMD EPYC).", "rev-vdW-DF2 force constants and dipole derivatives by finite differences in VASP, after a rough warm-up in PBEsol, 5 runs (108 to 111 atoms): 1,449 to 9,172 s each on 16 vCPUs (AMD EPYC, Intel Xeon).", "PBEsol relaxation in VASP, after a rough warm-up in PBEsol, 2 runs (108 to 111 atoms): 268 to 610 s each on 16 vCPUs (AMD EPYC).", "PBEsol force constants and dipole derivatives by finite differences in VASP, after a rough warm-up in PBEsol, 5 runs (108 to 111 atoms): 547 to 2,459 s each on 16 vCPUs (AMD EPYC, Intel Xeon).", "PBEsol Born charges by perturbation theory in VASP, after a rough warm-up in PBEsol, 2 runs (108 to 111 atoms): 1,663 to 3,530 s each on 16 vCPUs (AMD EPYC).", "PBEsol forces in two fields along the normal in VASP, after a rough warm-up in PBEsol, 2 runs (108 to 111 atoms): 322 to 341 s each on 16 vCPUs (AMD EPYC)."]}